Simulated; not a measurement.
{"formula": "Y3Ni2Ge4", "space_group": "C2/m", "property": "relaxed structure and formation energy", "method": {"name": "r²SCAN", "program": "dft", "known_error": "On alloys and other crystals with few anions or none in our tests, it missed measured formation enthalpies by 0.05 eV per atom and volumes by 1.5% on average. Its competing phases and elements may have used any of our builds. Put on one zero, their energies agreed within 0.13 meV per atom in nine of ten, but about one magnetic run in fifty ended in another state."}, "notes": ["A learned potential took the relaxation's first steps, and DFT finished it. No distortion of lower symmetry was looked for, except any that an order of spins or orbitals brings, so the crystal may be unstable against one.", "The hull is built from a list of measured and predicted phases of these elements, in the same method. Most of those were relaxed by a learned potential and then loosely by DFT, which in a few left the potential's cell as it was.", "In our tests the cohesive energies of 22 transition metals missed by 0.4 eV per atom on average, and a compound carries its elements' errors in proportion.", "The states at the Fermi level are averaged over about 0.1 eV.", "A label such as Y1 counts that element's sites, in the structure's order.", "The formation energy is relative to hcp Y (ferromagnetic in r²SCAN, unlike the real metal; the moments lower that metal by about 40 meV per Y atom), ferromagnetic fcc Ni and diamond Ge."], "values": {"formation_energy_eV_per_atom": -0.841, "energy_above_hull_meV_per_atom": 0, "cohesive_energy_eV_per_atom": 4.97, "band_gap_eV": 0.0, "states_at_fermi_level_per_eV_per_atom": 0.38, "unenhanced_sommerfeld_coefficient_mJ_per_K2_per_mol_of_atoms": 0.9, "density_g_per_cm3": 6.42, "volume_Å3_per_atom": 19.37, "magnetic_order": "none", "dimensions_of_bonding": 3, "is_polar": false, "nearest_neighbours_Å": {"Ni–Ge": 2.26, "Y–Ni": 3.0, "Y–Ge": 3.02}, "neighbours": {"Y1": "8 Ge (2 at 3.02, 4 at 3.08 and 2 at 3.18 Å) and 4 Ni at 3.11 Å", "Y2": "4 Ni (1 at 3.00, 1 at 3.01 and 2 at 3.19 Å) and 8 Ge at 3.06 to 3.28 Å", "Ni": "3 Ge (1 at 2.26 and 2 at 2.29 Å) and 6 Y at 3.00 to 3.19 Å", "Ge1": "2 Ni at 2.29 Å (127° apart), 1 Ge at 2.54 Å and 6 Y at 3.02 to 3.11 Å", "Ge2": "1 Ni at 2.26 Å, 2 Ge at 2.52 Å and 6 Y (4 at 3.08, 1 at 3.18 and 1 at 3.28 Å)"}, "shortest_distances_of_other_pairs_Å": {"Y–Y": 3.89}, "lowest_mixture_of_other_formulas": [{"formula": "YNi2Ge2", "space_group": "I4/mmm", "share_of_atoms": 0.556, "formation_energy_eV_per_atom": -0.717, "structure_is_from": "the Materials Project"}, {"formula": "YGe", "space_group": "Cmcm", "share_of_atoms": 0.444, "formation_energy_eV_per_atom": -0.977, "structure_is_from": "the Materials Project"}], "energy_above_that_mixture_meV_per_atom": -9}, "structure": {"cell": {"a": 10.721, "b": 4.094, "c": 8.101, "beta": 101.28}, "sites": [["Y", "2a", 0, 0, 0], ["Y", "4i", 0.339, 0, 0.3402], ["Ni", "4i", 0.3937, 0, 0.719], ["Ge", "4i", 0.061, 0, 0.3805], ["Ge", "4i", 0.2813, 0, 0.9275]], "relaxed_in": "r²SCAN", "before_relaxation": {"source": "a calculated one from the Alexandria database", "space_group": "C2/m", "cell": {"a": 10.734, "b": 4.149, "c": 8.137, "beta": 101.9}, "sites": [["Y", "2a", 0, 0, 0], ["Y", "4i", 0.3387, 0, 0.3392], ["Ni", "4i", 0.3936, 0, 0.7179], ["Ge", "4i", 0.0612, 0, 0.3809], ["Ge", "4i", 0.2815, 0, 0.9288]]}}, "notes_on_the_results": {"notes": ["Another structure of this formula, one from OQMD in space group C2/m too but with its atoms arranged differently, lies 15 meV per atom above the crystal.", "No lower state came from starting with parallel or opposed spins."]}, "run_times": {"relaxation_and_ground_state": ["The learned potential PET-OMat, first guess at the structure, which DFT may not use (9 atoms): 13 s on 4 vCPUs (AMD EPYC).", "r²SCAN single point, 4 runs (9 atoms): from 14 s (240 k-points, light settings) to 17 s (60 k-points, spin-polarised) on 4 vCPUs (AMD EPYC), summing to 61 s.", "r²SCAN single point, 9 runs: from 7 s (9 atoms, 200 k-points, spin-polarised, light settings) to 31 s (18 atoms, 120 k-points, spin-polarised, light settings) on 16 vCPUs (AMD EPYC), summing to 2.5 min.", "r²SCAN relaxation (9 atoms, 240 k-points, 6 steps): 12 s on 16 vCPUs (AMD EPYC).", "r²SCAN single point with band energies (9 atoms, 240 k-points, bands at 353 k-points): 18 s on 16 vCPUs (AMD EPYC).", "Together these used 53 vCPU-minutes."]}}